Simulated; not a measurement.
{"formula": "CuFe2S3", "space_group": "Pnma", "property": "lattice thermal conductivity", "of": {"temperature_K": 600}, "method": {"name": "the phonons' Boltzmann equation with three-phonon, four-phonon and isotope scattering but none by spins, and wave-like tunnelling between branches, on forces from r²SCAN", "program": "The DFT code, phono3py 4.13 and FourPhonon 1.3, with our own scripts for the force constants", "known_error": "In our tests near 300 K, some in PBEsol, crystals that were too anharmonic for this method or had imaginary modes came out at 0.3 to 4 times the measured value."}, "notes": ["The forces are those of the antiferromagnetic state that was calculated, at 0 K. Heat that the spins carry is left out, and so is their scattering of phonons. That scattering would lower the lattice's part, above all where the spins are disordered. In our test at 300 K, MnF₂, MnO and MnTe, and NiO and Fe₂O₃ with a U, came out at 0.7 to 1.4 times their measured conductivities, but Cr₂O₃ at 3.4 times.", "An element's sites are numbered in the order in which the structure lists them.", "Wavevectors q are in the reciprocal axes of the conventional cell.", "The remaining notes are on the crystal's structure and ground state.", "r²SCAN's large moments can open a gap in a chalcogenide or pnictide of Fe, Co or Ni that is really a metal, as FeSe is, though a real gap may also be over twice as wide.", "r²SCAN can choose the wrong magnetic order, or give one to a crystal that really has none."], "caution": "Some of these results are doubtful; see the notes after them.", "structure": {"cell": {"a": 6.224, "b": 11.027, "c": 6.426}, "sites": [["Cu", "4c", 0.1194, 0.25, 0.0812], ["Fe", "8d", 0.1326, 0.0858, 0.5829], ["S", "4c", 0.2548, 0.25, 0.4103], ["S", "8d", 0.2357, 0.5857, 0.4104]], "relaxed_in": "r²SCAN", "starting_structure": "a measured one from the Crystallography Open Database"}, "values": {"conductivity_W_per_m_K": null}, "ground_state": {"method": "r²SCAN", "program": "dft", "energy_above_hull_meV_per_atom": 0, "magnetic_order": "antiferromagnetic"}, "notes_on_the_results": {"notes": ["The conductivity isn't settled, since in displacements as large as thermal motion's at 600 K the cubic forces are 31.1% of the harmonic ones, and we trust force constants of the lattice at rest only up to 30%. Its phonons' widths are on average 5.0% of their frequencies. The fitted force constants give no imaginary phonon.", "The solution itself came to 2.97 W/(m K), as a mean over directions. That and the figures below may be far off, and count as no values. In our tests, crystals that were too anharmonic mostly came out at 0.4 to 0.9 times their measured conductivities, but CuI at 4 times. The force constants were fitted to the forces in 58 randomly displaced supercells, with Born charges found by perturbation theory with PBEsol+U, on the crystal as relaxed in that, with a U of 3.5 eV on Fe.", "By direction, the solution came to 2.90 W/(m K) along a, 2.97 along b and 3.04 along c.", "The heat capacity is 2.19 MJ/(m³ K). In displacements as large as classical thermal motion's, the cubic forces are 31% of the harmonic ones. The strongest bonds set that figure, which says little of a loosely held atom. Over all the modes, most of which carry little heat, the phonons' widths are on average 5.0% of their frequencies. Four-phonon collisions make 22% of the scattering of those that carry the heat.", "Half of the heat is carried by phonons below 39 cm⁻¹, and nine tenths below 77, in a spectrum that reaches 399 and whose widest gap runs from 204 to 245. Half is carried by free paths of over 49 nm, in modes that hold 0.54% of the heat capacity. Half is carried by phonons that are faster than 2.3 km/s, and half by those that live longer than 17 ps. These medians follow whichever modes still carry the heat, so more scattering can raise them.", "By frequency, in steps of 20 cm⁻¹ from zero, the shares of the heat are 10, 41, 30, 9, 3, 1 and 3%, with 3% above 140. By branch, counted from the lowest at each wavevector, the first 6 carry 25, 34, 21, 5, 4 and 1%, and the other 66 together 11%.", "These are the 8 modes with the largest shares of the heat on this mesh of 245 wavevectors, each with its number of equivalent wavevectors, its frequency, speed and lifetime, and their joint share: branch 3 at q = (0, 1/5, 0), ×2, 30 cm⁻¹, 4.8 km/s, 43 ps, 4.0%; branch 3 at q = (1/7, 0, 0), ×2, 39 cm⁻¹, 4.9 km/s, 27 ps, 3.7%; branch 2 at q = (1/7, 1/5, 1/7), ×8, 32 cm⁻¹, 2.5 km/s, 34 ps, 3.5%; branch 2 at q = (0, 1/5, 1/7), ×4, 24 cm⁻¹, 2.5 km/s, 58 ps, 3.2%; branch 3 at q = (0, 0, 1/7), ×2, 38 cm⁻¹, 4.9 km/s, 24 ps, 3.1%; branch 2 at q = (1/7, 1/5, 0), ×4, 26 cm⁻¹, 2.7 km/s, 47 ps, 3.0%; branch 1 at q = (1/7, 1/5, 1/7), ×8, 29 cm⁻¹, 2.3 km/s, 28 ps, 2.5%; branch 2 at q = (0, 1/5, 0), ×2, 15 cm⁻¹, 2.5 km/s, 96 ps, 2.5%. The modes nearest Γ also stand for the longer waves that the mesh misses, so their shares, and those of the lowest frequencies, depend on the mesh. The four-phonon rates are sampled at random, so the lifetime and share of a mode that is scattered mostly that way can be far off.", "It would be 27% higher without four-phonon scattering, the same with one isotope of each element, and the same by relaxation times, which treat every collision as resisting the flow. Tunnelling between modes gives 8% of it, or 0.24 W/(m K), which is left out of the shares of the heat above. Our own correction for the longest sound waves, which phono3py's mesh samples poorly, gives 16% of the conductivity. In grains of 100 nm, whose walls scatter every phonon, it is 1.95 W/(m K), or 66% as much. That includes 0.24 W/(m K) of tunnelling, which was calculated again with the walls' scattering added to the modes' widths. Of the heat in those grains, tunnelling aside, half is carried below 47 cm⁻¹ and nine tenths below 112, and the lowest three branches carry 71%. With tunnelling, the conductivity within such a grain is 1.92 W/(m K) along a, 1.90 along b and 2.03 along c. Tunnelling isn't calculated again for the mean values without four-phonon scattering and with one isotope of each element, but is held at 0.24 W/(m K).", "By the fitted force constants, the lowest optical mode at Γ is 62 cm⁻¹, moving the atoms mostly along a, with 43% of its kinetic energy on Cu, 35% on S (18% on S1 and 17% on S2) and 23% on Fe; and the lowest mode of the waves that double the cell, at q = (0, 1/2, 0), is 32 cm⁻¹, moving the atoms mostly along a, with 41% of its kinetic energy on Fe, 34% on S (23% on S2 and 11% on S1) and 25% on Cu. Under 40 cm⁻¹ the fit can be off by tens of cm⁻¹, and can hide a weak instability. A mode can be low because its atoms are heavy, so these shares needn't show which atom is held most loosely.", "At 600 K its phonons are strongly damped. Heat then also shifts their frequencies, which is left out, and can change the value by a third or more.", "A separate calculation of its harmonic spectrum, by frozen waves, found no imaginary mode at its own wavevectors."]}, "run_times": {"this_property": ["Drawing of randomly displaced supercells: 2 s on 4 vCPUs (Intel Xeon).", "r²SCAN single point, 62 runs (spin-polarised): from 38 s (96 atoms, 4 k-points) to 3.8 min (120 atoms, 12 k-points) on 16 vCPUs (AMD EPYC), summing to 87 min.", "PBEsol+U single point (24 atoms, 24 k-points, spin-polarised): 35 s on 4 vCPUs (AMD EPYC).", "PBEsol+U single point, 2 runs (24 atoms, spin-polarised): 24 s (90 k-points) and 33 s (128 k-points) on 16 vCPUs (AMD EPYC).", "PBEsol+U relaxation (24 atoms, 48 k-points, spin-polarised, 5 steps): 29 s on 16 vCPUs (AMD EPYC).", "PBEsol+U single point with band energies, 3 runs (24 atoms, 90 k-points, spin-polarised): from 45 s (bands at 50 k-points) to 68 s (bands at 118 k-points) on 16 vCPUs (AMD EPYC), summing to 2.6 min.", "PBEsol+U DFPT permittivity and Born charges with their ground state (24 atoms, 75 k-points, 480-point k-mesh for the field's response in a reduced basis, spin-polarised): 16 min on 32 vCPUs (Intel Xeon).", "phono3py and FourPhonon, phonon Boltzmann transport with three-phonon scattering and randomly sampled four-phonon processes, after a fit of force constants to given forces (24 atoms, 245 three-phonon q-points): 5.9 min on 16 vCPUs (AMD EPYC).", "Together these used 34 vCPU-hours."]}}